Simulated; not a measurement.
{"formula": "Fe2Pt5", "space_group": "C2/c", "property": "magnetic moments under pressure", "method": {"name": "r²SCAN, from cells of slightly less and more volume with the shape and atoms relaxed, at 0 K", "program": "dft", "known_error": "In our tests of r²SCAN on three strongly magnetic metals, the net moment's fall with pressure was within 12% of the measured one in two of them, but three times too small in YFe₂, and in 29 crystals whose d ln m/d ln V was 1 or more, another meta-GGA found no magnetic order in half, and typically differed by a factor of two in the rest."}, "notes": ["The values leave out spin–orbit coupling.", "The remaining notes are on the crystal's structure and ground state.", "r²SCAN puts the magnetic metals Cr, Fe and Co too low in energy beside many of their compounds, so one that has been made can seem unstable, most of all where that element is among its competing phases.", "r²SCAN can give a metal moments that are too large, or that the real one lacks, and can choose the wrong order."], "values": {"log_moment_slope_with_log_volume": 0.21, "hydrostatic_bulk_modulus_GPa": 230}, "structure": {"cell": {"a": 12.353, "b": 4.706, "c": 7.076, "beta": 93.64}, "sites": [["Fe", "8f", 0.078, 0.1802, 0.105], ["Pt", "4e", 0, 0.7011, 0.25], ["Pt", "8f", 0.1298, 0.3196, 0.4565], ["Pt", "8f", 0.2143, 0.1708, 0.8199]], "relaxed_in": "r²SCAN", "starting_structure": "a calculated one from the Alexandria database"}, "ground_state": {"method": "r²SCAN", "program": "dft", "energy_above_hull_meV_per_atom": 64, "magnetic_order": "ferromagnetic"}, "notes_on_the_results": {"notes": ["With 2% less and more volume (steps of 0.02 in ln V), and the shape and atoms relaxed, in the same magnetic order, the pressure changes by +4.85 and −4.36 GPa, which is a bulk modulus of 230 GPa. Each 1% of volume changes a by 0.38%, b by 0.31% and c by 0.31%, and the angles too.", "The integral of the spin density's size, which is 1.32 μB per atom, changes by −0.45% when squeezed and by +0.40% when stretched, so d ln m/d ln V is 0.21. The net moment changes by −0.032 and +0.028 μB per formula unit."]}, "run_times": {"this_property": ["r²SCAN relaxation in a fixed cell, 7 runs (14 atoms, 480 k-points, spin-polarised): from 48 s (2 steps) to 3.7 min (4 steps) on 16 vCPUs (Intel Xeon), summing to 12 min."]}}